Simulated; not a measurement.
{"formula": "Ca2NiNbO6", "space_group": "P2_1/m", "property": "magnetic ground state among collinear orders", "method": {"name": "r²SCAN+U (U = 2.4 eV on Ni)", "program": "dft", "known_error": "On oxides and halides with a U in our tests, it told rightly whether a magnet has a net moment or is an antiferromagnet in 158 of 184, missed measured ordered moments by 0.3 μB on average, and gave an order to 10 of 11 that really have none."}, "notes": ["The moments are spins alone, and a site's is that within a sphere whose radius is about 0.4 of its atom's shortest bond.", "A label such as O2 counts that element's sites, in the structure's order.", "The polarisation is averaged over about 0.1 eV."], "caution": "Some of these results are doubtful; see the notes after them.", "values": {"magnetic_order": "ferromagnetic", "kind_of_order_is_decided_in_this_method": false, "net_moment_μB_per_formula_unit": 1.0, "magnetisation_T": 0.1, "site_moments_μB": {"Ni": 1.26, "O2": -0.2, "O4": -0.04}, "spin_polarisation_at_fermi_level_percent": 100, "whole_band_gap_of_the_insulating_spin_eV": 2.72, "list_of_orders": [{"order": "parallel spins", "energy_meV_per_magnetic_atom": 0}, {"order": "spins opposed in none of the Ni–Ni pairs at 3.84 Å, all at 5.38 Å and all at 5.53 Å", "energy_meV_per_magnetic_atom": 0.4}, {"order": "spins opposed in none of the Ni–Ni pairs at 3.84 Å, none at 5.38 Å and half at 5.53 Å", "energy_meV_per_magnetic_atom": 25}, {"order": "spins opposed in half of the Ni–Ni pairs at 3.84 Å, none at 5.38 Å and none at 5.53 Å", "energy_meV_per_magnetic_atom": 48}, {"order": "spins opposed in all of the Ni–Ni pairs at 3.84 Å, none at 5.38 Å and none at 5.53 Å", "energy_meV_per_magnetic_atom": 101}]}, "structure": {"cell": {"a": 5.382, "b": 7.685, "c": 5.534, "beta": 90.93}, "sites": [["Ca", "2e", 0.0096, 0.25, 0.4358], ["Ca", "2e", 0.4829, 0.25, 0.9591], ["Ni", "2a", 0, 0, 0], ["Nb", "2d", 0.5, 0, 0.5], ["O", "2e", 0.5891, 0.25, 0.5267], ["O", "2e", 0.9083, 0.25, 0.0252], ["O", "4f", 0.2114, 0.0429, 0.7034], ["O", "4f", 0.2938, 0.0457, 0.2102]], "relaxed_in": "r²SCAN+U (U = 2.4 eV on Ni)", "starting_structure": "a calculated one from the Open Quantum Materials Database"}, "ground_state": {"method": "r²SCAN+U", "program": "dft", "energy_above_hull_meV_per_atom": 41}, "notes_on_the_results": {"notes": ["By their coarse meshes of k-points, the list's energies can be several meV off.", "In r²SCAN the crystal comes out antiferromagnetic instead.", "The magnetic order is undecided, since the lowest states are too close to rank with confidence. One of them has opposed spins and no net moment, and the values are for another. The pairs that O bridges at over 140° are Ni–O–Ni at 3.84 Å (150°).", "This is the lowest state found from 14 collinear starts. The list's distances and energies, per Ni, are from rougher runs with fewer k-points, on the structure relaxed from parallel spins. With the full k-points, and relaxed only where that promised a gain, the best other state lies within 0.1 meV per Ni of it. The list leaves out further states, from +48 up.", "The electrons with a U may settle in several states, and this is the lowest that a search found in this cell.", "It is a half-metal, with its gap in the minority spin.", "The crystal comes out as a metal with its U, which suits insulators: a U favours moments, and an order of charges or orbitals that would open a gap can be missed."]}}